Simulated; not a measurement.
{"formula": "Au8Zn5Ga", "space_group": "I-4", "property": "Bader charges", "method": {"name": "r²SCAN, with Bader's analysis of the density", "program": "our DFT code", "known_error": "In our tests on over 100 crystals, our DFT code's and VASP's mean charges of an element differed by 0.01 e in the median, and by about 0.3 e at most, in perchlorates, where our DFT code's match a calculation with all the electrons."}, "notes": ["Sites are numbered by element in the order of the structure's list, and are given only where an element's atoms differ by 0.05 e or more.", "A Bader charge is not an oxidation state: in a salt it's usually smaller, and in an alloy it also counts how the atoms share the space.", "Our own script averages the atoms' charges, and gives any maximum of the density on a bond between two like atoms of a non-metal or metalloid to those atoms.", "Electrons between the atoms, as in an electride, count as an atom's unless the density has a maximum there.", "The values leave out spin–orbit coupling."], "values": {"mean_charges_e": {"Au": -0.48, "Zn": 0.63, "Ga": 0.69}, "charges_of_unlike_sites_e": {"Au1": -0.42, "Au2": -0.54}, "mean_basin_volumes_Å3": {"Au": 20.8, "Zn": 11.8, "Ga": 13.5}}, "structure": {"cell": {"a": 7.611, "c": 8.258}, "sites": [["Au", "8g", 0.0716, 0.3288, 0.934], ["Au", "8g", 0.096, 0.1698, 0.2676], ["Zn", "2a", 0, 0, 0], ["Zn", "8g", 0.12, 0.2236, 0.5908], ["Ga", "2c", 0, 0.5, 0.25]], "relaxed_in": "r²SCAN", "starting_structure": "a calculated one from the Alexandria database"}, "ground_state": {"method": "r²SCAN", "program": "our DFT code", "energy_above_hull_meV_per_atom": 87, "magnetic_order": "none"}, "run_times": {"this_property": ["Our DFT code, r²SCAN single point with Bader charges (14 atoms, 384 k-points): 16 s on 16 vCPUs (AMD EPYC)."]}}